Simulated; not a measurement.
{"formula": "Ga2TiF6", "space_group": "P-3m1", "property": "orbital make-up of the electronic states", "method": {"name": "r²SCAN+U+rVV10 (U = 1.4 eV on Ti), with Löwdin's projections of the states", "program": "our DFT code", "known_error": "In our tests on eleven compounds of Cr to Ni, VASP's U, which acts on other orbitals than our DFT code's, gave the d states 1 to 9 points more of the valence edge, in one made the lowest empty state another band's, and moved the d states' centre up by up to 0.4 eV and the anion's p down by up to 0.6 in the five where those were compared, while another choice of orbitals often changes a share by 10 to 60% of itself."}, "notes": ["Our DFT code projects the states on free atoms' orbitals, made orthogonal by Löwdin's method, and our own script averages over energy, so counts and shares are approximate.", "A shell's centre is the mean energy of the middle 80% of its filled states, over all its element's atoms, and its marks are the means around their 10% and 90% points. Its count includes its share of the bonds, so a formally empty shell has one too.", "What a shell has below the lowest energy that is counted, as in the 2s bands of N, O and F, is left out, so its count can be short.", "Energies are from the valence-band top, and states are counted down to −12 eV, or −17 for Ga 4s. A shell may have gaps between its marks, so its centre is a mean and needn't be a level. Weight in a distant band can pull a mark far out, and the centre too.", "The U lowers the filled states of the shell that it acts on and raises the empty ones, so these figures depend on its size.", "The shares of the highest filled and the lowest empty state are means over any states that are degenerate with them. Those within 0.3 eV can differ, since a flatter band nearby can outweigh that state.", "The rest of the states lies in shells that aren't named, such as most elements' outer s, or in no orbital, as between the atoms. Most metals' empty p shells aren't projected on, so their neighbours' counts and shares take in part of that weight.", "The remaining notes are on the crystal's structure and ground state.", "In our tests on five chlorides and bromides, the gap in r²SCAN with a U was up to 1.5 eV too narrow. We have tested no fluoride, whose gap may be several eV too narrow."], "caution": "The crystal's structure or ground state is in some doubt; see the notes after the results.", "structure": {"cell": {"a": 5.381, "c": 5.969}, "sites": [["Ga", "2d", "1/3", "2/3", 0.4153], ["Ti", "1a", 0, 0, 0], ["F", "6i", 0.1635, 0.8365, 0.1825]], "relaxed_in": "r²SCAN+U+rVV10 (U = 1.4 eV on Ti)", "starting_structure": "a calculated one from the Alexandria database"}, "values": {"filled_shells": {"Ga 4s": {"electrons_per_atom": 1.5, "centre_eV": -3.36, "lower_mark_eV": -8.9, "upper_mark_eV": -0.9}, "Ga 4p": {"electrons_per_atom": 0.8, "centre_eV": -4.41, "lower_mark_eV": -8.1, "upper_mark_eV": -1.3}, "Ti 3d": {"electrons_per_atom": 1.7, "centre_eV": -7.3, "lower_mark_eV": -8.8, "upper_mark_eV": -4.9}, "F 2p": {"electrons_per_atom": 5.5, "centre_eV": -6.25, "lower_mark_eV": -8.1, "upper_mark_eV": -5.0}}, "shares_within_0.3_eV_of_the_valence_band_top_percent": {"Ga 4s": 77, "Ga 4p": 13, "F 2p": 8, "Ti 3d": 1, "the rest": 2}, "shares_within_0.3_eV_of_the_conduction_band_bottom_percent": {"Ti 3d": 82, "F 2p": 14, "Ga 4p": 2, "the rest": 3}, "shares_of_the_highest_filled_state_percent": {"Ga 4s": 79, "Ga 4p": 12, "F 2p": 8, "the rest": 1}, "shares_of_the_lowest_empty_state_percent": {"Ti 3d": 74, "Ga 4p": 14, "F 2p": 10, "the rest": 3}}, "ground_state": {"method": "r²SCAN+U+rVV10", "program": "our DFT code", "energy_above_hull_meV_per_atom": 181, "magnetic_order": "none"}, "notes_on_the_results": {"notes": ["The remaining notes are on the crystal's structure and ground state.", "The crystal's relaxation moved far from the starting structure."]}, "run_times": {"this_property": ["Our DFT code, r²SCAN+U+rVV10 single point with density of states (9 atoms, 245 k-points, 1,440-point k-mesh for the density of states): 11 s on 16 vCPUs (AMD EPYC)."]}}